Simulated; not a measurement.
{"formula": "La2NiZn3Ge4", "space_group": "P-4m2", "property": "plasma frequency and Fermi velocity", "method": {"name": "r²SCAN", "program": "The DFT code and BoltzTraP2 26.3.1", "known_error": "In our tests on 28 metals, its plasma frequencies missed the measured ones by 13% in the median and were mostly too high, most of all in the magnets Fe and FeSn, at 1.7 and 2.6 times the measured."}, "notes": ["BoltzTraP2 interpolated the bands from 660 irreducible k-points. The sums over the Fermi surface are at 300 K, without spin–orbit coupling. The plasma frequency is Drude's, unscreened. All electrons are taken to have one mean free path λ, which isn't calculated. Correlations that make electrons heavier are left out."], "structure": {"cell": {"a": 4.328, "c": 10.145}, "sites": [["La", "2g", 0, 0.5, 0.2399], ["Ni", "1a", 0, 0, 0], ["Zn", "1b", 0.5, 0.5, 0], ["Zn", "2g", 0, 0.5, 0.6347], ["Ge", "1c", 0.5, 0.5, 0.5], ["Ge", "1d", 0, 0, 0.5], ["Ge", "2g", 0, 0.5, 0.8774]], "relaxed_in": "r²SCAN", "starting_structure": "a calculated one from the Alexandria database"}, "values": {"plasma_frequency_eV": 4.27, "rms_fermi_velocity_1e5_m_per_s": 6.31, "resistivity_times_mean_free_path_1e-16_ohm_m2": 19.3, "lowest_plasma_frequency_eV": 2.31, "highest_plasma_frequency_eV": 4.96, "resistivity_times_mean_free_path_along_best_axis_1e-16_ohm_m2": 15.0, "resistivity_times_mean_free_path_along_worst_axis_1e-16_ohm_m2": 46.1}, "ground_state": {"method": "r²SCAN", "program": "dft", "energy_above_hull_meV_per_atom": 63, "magnetic_order": "none"}, "notes_on_the_results": {"notes": ["The plasma frequency is 4.96 eV in the ab plane and 2.31 along c, with a root mean square of 4.27. On their own k-mesh, these sums have 0.33 states per eV and atom at the Fermi level.", "The resistivity times λ is 15.0 × 10⁻¹⁶ Ω m² in the ab plane and 46.1 along c, with a harmonic mean of 19.3."]}, "run_times": {"this_property": ["r²SCAN single point with band energies (10 atoms, 256 k-points, bands at 50 k-points): 21 s on 4 vCPUs (AMD EPYC).", "r²SCAN single point with band energies, 6 runs (10 atoms, 256 k-points): from 13 s (bands at 126 k-points) to 41 s (bands at 660 k-points) on 16 vCPUs (AMD EPYC), summing to 2.7 min.", "BoltzTraP2, band interpolation and Boltzmann transport, 4 runs (10 atoms, 5 bands): from 6 s (50 irreducible k-points) to 12 s (660 irreducible k-points) on 4 vCPUs (AMD EPYC), summing to 33 s.", "Together these used 47 vCPU-minutes."]}}